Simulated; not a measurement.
{"formula": "BaLa2F8", "space_group": "C2/m", "property": "refractive index and optical absorption", "method": {"name": "r²SCAN by independent particles, moved to HSE06's gap, without excitons, local fields, phonons or spin–orbit coupling", "program": "dft", "known_error": "In our tests on 54 crystals with direct gaps over 1.2 eV, it missed the refractive index measured below the gap by 3% on average, while Abbe numbers were about a quarter too high, and absorption near the edge was often only half the measured."}, "notes": ["r²SCAN misplaces the f levels of La, so the transitions from or to them are unreliable.", "The onsets rest on HSE06's gap, which is too narrow in such halides, and leave out excitons, which lower a real edge and so take back part of that error. In our tests on five, that gap lay from 1.5 eV under the measured edge of absorption to 0.3 above it.", "The remaining notes are on the crystal's structure and ground state.", "The gap of a halide in r²SCAN is typically 25 to 35% too narrow, by our tests."], "caution": "Some of these results are doubtful; see the notes after them.", "structure": {"cell": {"a": 14.483, "b": 4.06, "c": 6.105, "beta": 113.77}, "sites": [["Ba", "2a", 0, 0, 0], ["La", "4i", 0.327, 0, 0.3266], ["F", "4i", 0.1033, 0, 0.469], ["F", "4i", 0.1795, 0, 0.9505], ["F", "4i", 0.301, 0, 0.6916], ["F", "4i", 0.4722, 0, 0.2429]], "relaxed_in": "r²SCAN", "starting_structure": "a calculated one from the Alexandria database"}, "values": {"refractive_index_at_long_wavelengths": 1.57, "electronic_permittivity": 2.47, "refractive_index_at_589_nm": 1.58, "refractive_index_at_589_nm_by_polarisation": {"nearly perpendicular to the bc plane": 1.57, "along b": 1.59, "at 8° from c": 1.59}, "birefringence_at_long_wavelengths": 0.02, "birefringence_at_589_nm": 0.02, "abbe_number": 100, "onset_of_direct_absorption_at_1_per_μm_eV": 9.43, "onset_above_band_gap_eV": 0.04, "onset_of_direct_absorption_at_10_per_μm_eV": 9.6, "direct_absorption_at_589_nm_per_μm": 0, "efficiency_of_an_ideal_solar_cell_0.5_μm_thick_by_direct_absorption_percent": 0.0}, "ground_state": {"method": "r²SCAN", "program": "dft", "energy_above_hull_meV_per_atom": 24, "magnetic_order": "none"}, "notes_on_the_results": {"notes": ["Every transition is moved up by 2.27 eV, which makes the least direct gap 9.39 eV, as in HSE06. That is also its band gap.", "The transition across r²SCAN's least direct gap, at Γ, is weak: its Kane energy 2|p|²/m is 0.13 eV, as a mean over polarisations. That is summed over the 3 transitions within about 0.03 eV of the lowest. The first transition at that point whose mean Kane energy is 1 eV or more lies 1.36 eV higher.", "Some polarisation reaches 1 per μm at 9.39 eV, and at 9.50 eV all of them do, a spread of 0.10 eV. The first polarisation lies at 51° from c and the last at 4° from a, 67° apart.", "Up to 16 eV, the mean ε₂, smoothed by 0.1 eV, has peaks of 1.4 at 10.0 eV and 4.9 at 13.6 eV.", "Spin–orbit coupling, which is left out, narrows the band gap by 0.05 eV, and may move the onsets by as much."]}, "run_times": {"this_property": ["HSE06 single point with band energies (11 atoms, 36 k-points, bands at 7 k-points): 11 s on 16 vCPUs (AMD EPYC).", "r²SCAN single point with independent-particle optics (11 atoms, 120 k-points, 60-point k-mesh for the optics, 113 bands, k·p interpolation between the k-points): 56 s on 4 vCPUs (AMD EPYC).", "r²SCAN single point with independent-particle optics (11 atoms, 120 k-points, 1 k-point for the optics, 55 empty bands): 17 s on 4 vCPUs (AMD EPYC).", "Together these used 7.8 vCPU-minutes."]}}